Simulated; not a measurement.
{"material": "amorphous Ta₅₁Hf₄₉ oxide", "nominal_atomic_percent": {"Hf": 15.05, "O": 69.28, "Ta": 15.67}, "how_its_cells_were_made": "The learned potential PET-MAD-S 1.6 cooled 6 melts of about 102 atoms (starting temperature 4300 to 4500 K) at 95 to 99 K/ps, with its pressure corrected to DFT's, to 45% of their starting temperature, and then to 300 K in a few ps. VASP, in r²SCAN+rVV10 without spin, then relaxed each glass's atoms and volume at 0 K. Springs kept the hot anions from pairing. So fast a quench leaves more disorder than a real glass has, and the composition may really crystallise or unmix.", "cell": "Number 4 of 6. One cell's values scatter about the glass's.", "atoms_in_the_cell": {"Hf": 16, "O": 72, "Ta": 16}, "structure": {"method": "A learned potential's quench, last relaxed in r²SCAN+rVV10 by our DFT code.", "cubic_cell_side_angstrom": 10.906, "positions_angstrom": {"Hf": [[2.65, 1.1, 4.67], [10.0, 8.76, 3.07], [9.1, 10.32, 9.41], [6.59, 7.81, 7.27], [7.82, 10.66, 5.56], [6.64, 1.38, 8.58], [0.36, 6.79, 5.61], [6.89, 8.56, 2.65], [2.5, 9.67, 1.57], [0.77, 9.93, 6.41], [7.75, 1.22, 0.91], [3.69, 8.27, 4.55], [10.23, 4.85, 2.94], [5.22, 0.42, 2.92], [7.74, 2.65, 3.94], [4.37, 10.27, 7.26]], "O": [[3.8, 8.61, 0.25], [8.55, 1.75, 5.58], [5.53, 8.86, 8.88], [6.58, 0.89, 4.37], [9.31, 2.8, 1.07], [1.38, 8.26, 0.4], [9.94, 10.75, 5.76], [0.1, 8.17, 7.26], [7.26, 5.0, 10.38], [2.48, 6.69, 5.36], [2.43, 9.78, 7.9], [3.2, 4.83, 10.48], [9.25, 8.39, 1.17], [8.26, 8.64, 8.56], [5.93, 6.89, 3.44], [2.88, 8.15, 2.76], [2.51, 9.69, 5.29], [8.51, 0.71, 8.13], [5.14, 2.81, 9.87], [8.19, 6.34, 7.55], [10.59, 3.23, 6.57], [0.17, 8.57, 4.77], [2.15, 10.67, 10.53], [9.52, 5.38, 1.07], [7.7, 4.2, 5.7], [8.81, 3.92, 8.48], [6.36, 10.8, 7.07], [9.53, 0.25, 0.35], [0.51, 1.13, 3.7], [4.17, 2.11, 3.65], [3.87, 4.37, 6.09], [5.29, 9.41, 3.66], [0.08, 10.46, 8.52], [8.06, 4.59, 3.06], [3.99, 0.82, 6.05], [1.89, 2.99, 4.82], [8.37, 7.28, 3.34], [4.83, 8.5, 6.34], [4.45, 0.07, 0.79], [10.7, 5.79, 7.35], [9.84, 3.16, 4.04], [1.19, 0.99, 6.21], [2.3, 2.45, 9.73], [10.87, 6.92, 2.51], [10.47, 8.45, 9.81], [3.47, 4.86, 3.12], [1.22, 5.87, 0.25], [6.24, 6.2, 5.91], [10.9, 3.8, 10.13], [0.74, 5.2, 4.45], [5.9, 4.06, 4.18], [6.48, 8.2, 0.67], [6.35, 2.25, 2.13], [4.67, 0.46, 9.05], [3.59, 2.68, 1.14], [5.57, 5.07, 8.17], [2.25, 7.5, 9.03], [1.02, 1.87, 0.95], [3.14, 10.88, 3.03], [9.67, 6.12, 9.84], [8.79, 1.22, 2.74], [7.07, 10.79, 10.18], [4.77, 6.59, 10.15], [5.4, 4.7, 1.19], [0.9, 4.09, 2.0], [7.72, 2.4, 10.15], [7.63, 8.67, 5.95], [6.14, 2.66, 7.14], [0.4, 10.11, 2.08], [8.35, 9.72, 3.68], [9.39, 5.93, 5.12], [6.7, 10.5, 1.74]], "Ta": [[10.5, 1.78, 5.34], [10.61, 1.07, 1.88], [9.65, 7.26, 8.36], [10.46, 7.05, 0.56], [2.88, 6.84, 10.61], [1.39, 9.36, 9.44], [1.55, 3.78, 0.23], [7.38, 5.92, 4.25], [3.73, 1.6, 10.44], [5.42, 4.83, 10.14], [2.57, 4.7, 4.72], [5.7, 4.33, 6.47], [9.27, 4.53, 6.83], [8.97, 4.02, 10.48], [4.83, 3.6, 2.54], [5.55, 9.48, 10.66]]}}, "density": {"method": "The volume that VASP's r²SCAN+rVV10 gave after the learned potential's quench.", "known_error": "It was 4% from the measured density (root mean square) in 45 oxide glasses and dense films.", "g_per_cm3": 8.84}, "thermal_conductivity": {"method": "Calculated by the harmonic theory of Allen and Feldman, in r²SCAN+rVV10 without spin, by our plane-wave PAW DFT code. That relaxed the cell's atoms again at its volume, to 0.003 eV/Å, and found its force constants by perturbation theory, at 500 eV and Γ. They were interpolated to 4×4×4 wavevectors, with the long-ranged forces of the Born charges. A mode's diffusivity sums its couplings to the others by the heat flux, and we gave that sum's delta function a Gaussian's standard deviation of 1.1 meV, which is four spacings of the lower half of the modes. The modes have Bose–Einstein statistics, and the structure is frozen at every temperature. Anharmonicity, the long free paths of sound waves, any electrons' heat and a film's interfaces are left out.", "known_error": "It usually reads low, and it failed its check on films. For about 55 bulk oxide glasses at room temperature, it gave a median 0.8 of the measured value, and 0.65 to 1.1 for eight in ten. About a quarter of those were measured as diffusivities, which we multiplied by our own heat capacities. For 19 oxide and nitride films the median was 0.8 too, but that range was 0.5 to 1.6, and it predicted the changes between one laboratory's films no better than assuming none. In–Zn and In–Ga–Zn oxides read 0.45 to 0.75, and no oxide of Hf or Zr could be checked. Other temperatures are nearly unchecked, and the cold values can be much lower still, as Si₃N₄'s was at 100 K.", "at_300_k_w_per_m_k": 0.788, "along_x_y_and_z_at_300_k_w_per_m_k": [0.786, 0.797, 0.78], "by_temperature_w_per_m_k": {"100 K": 0.383, "150 K": 0.527, "200 K": 0.64, "250 K": 0.725, "300 K": 0.788, "400 K": 0.869, "500 K": 0.916, "600 K": 0.945}}, "dielectric_response": {"method": "Perturbation theory in r²SCAN+rVV10 by our DFT code, on a shifted 2×2×2 mesh, with the ions' part from the harmonic modes at Γ. One soft mode can dominate that part in a cell.", "known_error": "These weren't themselves checked against measurements. In 356 oxide cells both constants were a median 2% above those of a method in VASP, whose static constant erred by about 25% against measured oxides. That one was 1.6 to 1.8 times too high for five of nine films with much La or Zr, and only 0.4 to 0.6 of the four highest measured constants, those of Nb₂O₅, SrTa₂O₆, LaLuO₃ and a bismuth borate.", "electronic_dielectric_constant": 4.52, "static_dielectric_constant": 19.9, "mean_born_charges_e": {"Hf": 5.11, "O": -2.48, "Ta": 6.06}}, "run_times": ["r²SCAN+rVV10 relaxation, perturbation theory with a field and Allen–Feldman sums in our DFT code (104 atoms): 526 s on 16 vCPUs (AMD EPYC)."]}